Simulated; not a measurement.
{"formula": "CuSbS3", "space_group": "R-3", "property": "Mössbauer parameters", "of": {"nucleus": "121Sb"}, "method": {"name": "r²SCAN+rVV10", "program": "dft", "known_error": "In our tests its isomer shifts missed 16 measured ones by 0.5 mm/s on average, and its quadrupole couplings missed 83 measured ones of various elements, three of them Sb's, by 10% in the median."}, "notes": ["The parameters are for atoms at rest. Velocities are for the γ ray of 37.13 keV. The coupling is eQVzz, for the ground level's tabulated quadrupole moment Q of −543 mb (Stone, IAEA, INDC(NDS)-0833, 2021).", "The isomer shift is against InSb, from the density at the nucleus by a straight line that is fitted to the measured shifts of 16 sites. In our tests that line put InSb itself at +0.47 mm/s, and not at zero. How well it ranks similar crystals hasn't been tested.", "Spin–orbit coupling is left out, which can move the gradients at and beside Sb. In our tests it moved some heavy elements' by next to nothing, and Bi's in Bi₂Se₃ by over half.", "The remaining notes are on the crystal's structure and ground state.", "r²SCAN+rVV10 puts Cu's and Ag's filled d levels too high, so such a compound's gap is typically 0.6 to 1.1 eV too narrow, and can close."], "structure": {"cell": {"a": 6.282, "c": 18.16}, "sites": [["Cu", "6c", 0, 0, 0.0752], ["Sb", "6c", 0, 0, 0.3345], ["S", "18f", 0.0033, 0.3522, 0.9168]], "relaxed_in": "r²SCAN+rVV10", "starting_structure": "a calculated one from the Alexandria database"}, "values": {"sites": {"Sb": {"isomer_shift_mm_per_s": 1.19, "quadrupole_coupling_mm_per_s": -0.3, "Vzz_1e21_V_per_m2": 0.68, "asymmetry": 0, "Vzz_axis": "along c"}}}, "ground_state": {"method": "r²SCAN+rVV10", "program": "dft", "energy_above_hull_meV_per_atom": 38, "magnetic_order": "none"}, "notes_on_the_results": {"notes": ["By Löwdin's projections, Sb's valence shell holds 1.47 s and 2.47 p electrons, of which the p orbital along the axis of Vzz holds 0.81 electrons, and the two across it 0.83 each on average. These counts move charge from anions to cations, so they compare only between sites with like neighbours, and to about 0.03 electron. In our tests an imbalance of under 0.2 electron followed the gradient poorly. In a few test crystals an s electron was worth about −19 mm/s of shift, and a p electron +1."]}, "run_times": {"this_property": ["r²SCAN+rVV10 single point with electric field gradients (10 atoms, 200 k-points): 19 s on 4 vCPUs (AMD EPYC).", "r²SCAN+rVV10 single point (10 atoms, 200 k-points): 25 s on 4 vCPUs (AMD EPYC).", "Together these used 2.9 vCPU-minutes."]}}